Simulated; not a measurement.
{"formula": "AgCu3Se3", "space_group": "R-3", "property": "optical response and colour of a metal", "method": {"name": "r²SCAN", "program": "dft", "known_error": "In our tests on 21 metals, its reflectance near 633 nm missed the measured one by 4 percentage points in the median, but by 19 to 28 in copper, TiN and AuAl₂, and in an earlier test by 38 in VN."}, "notes": ["The spectrum is that of independent particles, without local fields or spin–orbit coupling. The free electrons' damping isn't calculated, but taken as 0.1 eV. The transitions between bands are smeared by 0.1 eV, and their lifetimes, which would smooth peaks and dips, are left out.", "A reflectance is a flat surface's at normal incidence, and the colour is that of its mirror reflection in daylight. They and ε are means over polarisations. The film is free-standing and has that mean ε, and the sunlight is AM1.5G. The sphere is far smaller than the wavelength, and a value for a range is a mean over photon energy. The dip is the lowest clear local minimum from 390 to 750 nm, and its place is only rough.", "r²SCAN puts the filled d bands of Cu too high, so any transitions from them begin too low, in a true metal by some tenths of an eV.", "The lowest plasmon is taken as the first energy at which ε₁ rises through zero with an ε₂ under 2, or under 5 if that zero is sharp. The strongest peak of energy loss can lie far higher."], "structure": {"cell": {"a": 6.693, "c": 20.649}, "sites": [["Ag", "6c", 0, 0, 0.166], ["Cu", "18f", 0.0013, 0.34, 0.6317], ["Se", "18f", 0.0025, 0.3379, 0.0831]], "relaxed_in": "r²SCAN", "starting_structure": "a calculated one from the Alexandria database"}, "values": {"unscreened_plasma_energy_of_free_electrons_eV": 3.16, "least_unscreened_plasma_energy_over_polarisations_eV": 2.37, "polarisation_of_plasmon_and_onset": "across c", "lowest_plasmon_eV": 2.05, "interband_onset_eV": null, "width_of_clear_window_above_plasmon_eV": 0.0, "reflectance_percent": {"450 nm": 21, "550 nm": 16, "633 nm": 29, "650 nm": 34}, "permittivity_at_633_nm": {"ε1": 0.62, "ε2": 1.9}, "dip_in_reflectance": {"wavelength_nm": 570, "reflectance_percent": 14}, "interband_ε2": {"0.5 eV": 38, "0.75 eV": 20, "1 eV": 11, "1.25 eV": 7.6, "1.5 eV": 4.5, "2 eV": 1.7, "3 eV": 4.1, "5 eV": 6.8}, "colour_CIELAB": {"L*": 49, "a*": 11, "b*": -6, "C*": 13}, "sunlight_absorbed_by_an_opaque_piece_percent": 55, "daylight_through_a_10_nm_film_percent": 77, "width_of_hyperbolic_range_eV": 0.0, "absorption_of_a_small_sphere_in_water_um2_per_um3": {"400 to 700 nm": 17, "700 to 1350 nm": 19}, "mean_interband_ε2_from_800_to_2500_nm": 14}, "ground_state": {"method": "r²SCAN", "program": "dft", "energy_above_hull_meV_per_atom": 36, "magnetic_order": "none"}, "notes_on_the_results": {"notes": ["The free electrons' plasma energy is 3.16 eV (3.5 across c and 2.4 along c). The plasmon is given for light polarised across c, where the crystal conducts best. With the transitions between bands, the lowest plasmon lies at 2.05 eV, where that polarisation's ε₁ rises through zero and ε₂, with the free electrons' part, is 2.2. With such a loss a zero counts only if its width is under a fifth of its energy, and this one's width is 0.35 eV. By axis, the lowest plasmons are: 2.05 eV across c and 1.60 eV along c.", "Up to 8 eV, the mean ε₂ of the transitions between bands has local peaks of 7.3 at 3.4 eV and 7.1 at 7.3 eV. For light polarised across c, the ε₂ of the transitions between bands is already over 1 at 0.3 eV, the lowest energy that is looked at, so no onset is given. It is over 1 at the plasmon, so no clear window, in which it would stay under 1, opens there.", "At 633 nm, by axis, ε is −1.3 + 2.5i across c and 4.5 + 0.84i along c. Depending on the polarisation, it reflects 37% across c and 13% along c, a contrast of 24 points.", "Between 0.5 and 5 eV, a small sphere of it in water absorbs with its most prominent peak at 1.88 eV, where its cross-section for each volume is 39 μm² per μm³ and ε is −2.4 + 3.1i for the polarisation that absorbs most. The sphere's plasmon needs ε₁ near −3.5 and a small ε₂.", "From 1.60 eV to 2.05 eV, ε₁ is negative for one polarisation and positive for another, and that is the widest of several such stretches. But to count as hyperbolic it has to be larger in size than ε₂ in both, and no such range is 0.05 eV wide. Within that stretch it comes nearest at 1.67 eV, where ε is −4.3 + 5.0i across c and 1.0 + 1.1i along c."]}, "run_times": {"this_property": ["r²SCAN single point with independent-particle optics (14 atoms, 245 k-points, 203 bands, k·p interpolation between the k-points): 10 min on 4 vCPUs (AMD EPYC 7R43)."]}}